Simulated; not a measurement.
{"formula": "KMgP3O9", "space_group": "P-6c2", "property": "point defect", "of": {"defect": "Li on Mg's site"}, "method": {"name": "HSE06 supercell at one k-point, with the atoms held where r²SCAN left them after a search in PBEsol, and corrected for its size", "program": "VASP 6.6.1, with our DFT code for the band gap and the permittivities, and pydefect 0.10.1 for the correction", "known_error": "Only two deep acceptors' levels were checked, which were 0.06 and 0.13 eV deeper than measured; it binds localised holes less deeply than our study in r²SCAN, by up to 2 eV in the widest gaps."}, "notes": ["Charges from +1 to −1 were calculated, in a supercell of 84 atoms whose images lie 9.8 Å apart. There, at one mean-value k-point, away from Γ, VASP relaxed nine defect structures with PBEsol, and then, with r²SCAN, the best at each charge that the defect held. A relaxation stops, often at its first step in the second functional, once it is predicted to gain under 4 meV more in the first or 8 meV in the second, and that gain is counted. One that runs out of steps may have up to 50 meV left. The size correction (after Kumagai and Oba) uses a static permittivity of 4.9 to 5.3 by axis.", "Only the nearest neighbours are listed, so longer bonds may be left out.", "The remaining notes are on the crystal's structure and ground state.", "A real form can lie above another if it is made at high pressure or temperature. DFT can also misrank two forms, as r²SCAN puts rutile above anatase, and hcp Co above bcc.", "The gap in r²SCAN is typically 20 to 30% too narrow, by our tests."], "caution": "Some of these results are doubtful; see the notes after them.", "structure": {"cell": {"a": 6.623, "c": 9.822}, "sites": [["K", "2a", 0, 0, 0], ["Mg", "2c", "1/3", "2/3", 0], ["P", "6k", 0.4416, 0.049, 0.25], ["O", "6k", 0.4275, 0.2839, 0.25], ["O", "12l", 0.0741, 0.4115, 0.12]], "relaxed_in": "r²SCAN", "starting_structure": "a measured one from the Crystallography Open Database"}, "values": {"host_band_gap_eV": 7.01, "stable_charges": [0, -1], "further_charges_may_be_stable": true, "transition_levels": [{"charges": "0/-1", "above_valence_band_eV": 0.66, "below_conduction_band_eV": 6.35}]}, "ground_state": {"method": "r²SCAN", "program": "our DFT code", "energy_above_hull_meV_per_atom": 6, "magnetic_order": "none"}, "notes_on_the_results": {"notes": ["VASP then ran HSE06 on two of the defect's structures and on the perfect cell, with the atoms held. Those are the states that were stable in r²SCAN or might become so, and the hybrid hasn't tested any other charge. The valence-band top is the perfect cell's highest level, moved by r²SCAN's step from its k-point to the true top, and the gap of 7.0 eV is HSE06's by our DFT code.", "As the Fermi level rises through the gap, the defect's charge goes from 0 to −1. (0/−1) lies 0.66 eV above the valence-band top and 6.35 eV below the conduction-band bottom. No positive state was found to be stable in the gap (but no starting structure put a second hole into the first one's distortion).", "Counting from the valence-band top, the study from r²SCAN's energies, in the same gap, has (0/−1) at 1.86 eV. That study's energy at a charge of 0 isn't plain r²SCAN's, whose self-interaction tends to spread a carrier. The trapped hole's energy is taken from its orbital, as calculated in the same structure without that carrier.", "At a charge of −1, it has 6 O at 2.11 Å, where Mg had 6 O at 2.07 Å. At a charge of 0, with one unpaired electron and 82% of the atoms' spin on two O, it has 6 O at 1.94 to 2.34 Å, where Mg had 6 O at 2.07 Å.", "With self-interaction taken out, the study in r²SCAN traps a hole 1.86 eV from the valence-band top, at a charge of 0. Methods can differ by half an eV or more on such a carrier, even on one structure.", "HSE06 often makes so wide a gap too narrow, by a few tenths of an eV or, in the widest, by over 2 eV, so levels may lie further from one edge or both than is given, and one just inside the true gap may be missed.", "The remaining notes are on the crystal's structure and ground state.", "The crystal lies 6 meV per atom above another structure of this formula, one from our own calculations in space group R3."]}, "run_times": {"this_property": ["Our DFT code, r²SCAN single point (28 atoms, 48 k-points): 18 s on 4 vCPUs (AMD EPYC).", "Our DFT code, HSE06 single point with band energies (28 atoms, 18 k-points, bands at 1 k-point): 48 s on 16 vCPUs (AMD EPYC).", "Our DFT code, r²SCAN single point with band energies (28 atoms, 75 k-points, bands at 4 k-points): 18 s on 4 vCPUs (AMD EPYC).", "Our DFT code, r²SCAN DFPT Γ-point phonons, permittivity and Born charges with their ground state (28 atoms, 48 k-points, further k-points of its own for the field's response): 70 s on 16 vCPUs (AMD EPYC).", "pydefect, finite-size charge corrections, 15 runs: 2 s each on 4 vCPUs, summing to 30 s.", "Its runs, timed or not, include those on the perfect crystal, and the semilocal search for the defect's structures."]}}